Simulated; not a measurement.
{"material": "HfO2, as a (001) film at -3% biaxial strain", "wanted": "its permittivity, stiffness and piezoelectric constants", "series": ["Fluorite oxides, in a cell of 32 formula units, as a (001) film at -3% strain: the host changes", "HfO2, in a cell of 32 formula units, as a (001) film: the strain changes", "HfO2, in a cell of 32 formula units, as a film at -3% strain: the film's plane changes"], "method": "Plane-wave PAW DFT in our DFT code, at 0 K, in a neutral periodic cell of 32 formula units, Hf32O64, with a smooth cutoff centred at 570 eV (510 in HSE06). Structures were searched with the learned potential PET-MAD, and relaxed on the forces of r²SCAN+rVV10. The film is a bulk cell with no surfaces, whose plane is held at this strain from the same composition's stress-free polar phase (positive is tensile). It can stretch and shear out of that plane. The other phases are clamped to that plane, each in the lowest of the orientations that fit it best. One that wasn't found may last in an orientation that fits less well. Values in r²SCAN, PBEsol and LDA are each relaxed again in that functional, on its own lattice. Gaps are between the last filled and the first empty level on four k-points that include Γ, after a search for lower electronic states, and HSE06's are on the r²SCAN+rVV10 structures. Optical permittivities and Born charges are by perturbation theory, on k-points that our DFT code refines. The ions' harmonic response, the stiffness and the Berry phases are by finite differences on the k-point (¼, ¼, ¼).", "definitions": "Permittivities are relative and at fixed strain, stiffnesses are at fixed field, and piezoelectric constants are the proper ones. All are those of one domain, with no part from moving walls, hopping defects or a change of phase. Axes 1, 2 and 3 are x, y and z, which lie along or near each cell's a, b and c. In the polar phase a is the long axis, and c points along the polarisation as counted from the fluorite structure. The tetragonal phase has a cell like the fluorite's, and its fourfold axis is that of its largest shift, which is usually a. d33f is along the normal of the film, with the plane across it clamped. A mean is a third of the trace. Stiffnesses are the slopes of the stress in the strained state, and C13 is that of σ3. The effective polar frequency is that at which one vibration with all the Born charges' strength would give the ions' part of the permittivity. The shifts are means along axis 3, for a field or a strain along it, and linearity is tested only there. Coordinations are Hoppe's effective ones.", "known_errors": ["Mean errors of r²SCAN+rVV10 against measurements at room temperature, with marks that were set beforehand: monoclinic and polar fluorites' static permittivity, 17% on 4 values (mark 25%); bulk yttria-stabilised zirconia's static permittivity, 21% on 4 values (mark 20%) and 44% on 1 change with doping, which misses; doped tetragonal and cubic films' static permittivity, 41% on 6 values (mark 25%), which misses; yttria-stabilised zirconia's optical permittivity, 9% on 1 value (mark 10%).", "For HfO2 and its alloys alone, the sizes were off by these amounts: static permittivity −31 to +145% (8 values).", "For ZrO2 and its alloys alone, the sizes were off by these amounts: static permittivity −11 to +27% (6 values); optical permittivity +9% (1 value).", "Laboratories differ by up to about half on these permittivities. Stiffnesses, piezoelectric constants, strained films and uncompensated vacancies weren't checked against measurements.", "Against denser k-meshes, in one or two doped cells, the semilocal permittivities, stiffnesses and e33 moved by 0.2% at most, and the shears' e by under 2%, but the one k-point splits tetragonal HfO2's two equal principal values by up to 6%.", "In 16 polar cells VASP, along our DFT code's patterns of shifts, differed on average by 2.9% in the ions' part of ε33, 3.7% in e33 and 0.6% in C33.", "In 3 doped hafnias, the standard deviation between two or three quasi-random arrangements was 0 to 2% in the monoclinic phase's mean static permittivity, 1 to 5% in the polar one's, 18 to 39% in the tetragonal one's and 7 to 43% in e33.", "In 5 doped zirconias, the standard deviation between two or three quasi-random arrangements was 0 to 1% in the monoclinic phase's mean static permittivity, 1 to 10% in the polar one's, 2 to 7% in the tetragonal one's and 3 to 32% in e33."], "phases": {"polar orthorhombic (Pca2₁)": {"mean_static_permittivity": {"r²SCAN+rVV10": 19.1, "r²SCAN": 19.5, "PBEsol": 20.2, "LDA": 19.4}, "static_permittivity_normal_to_the_film": {"r²SCAN+rVV10": 20.3, "r²SCAN": 20.7, "PBEsol": 21.1, "LDA": 20.1}, "static_permittivity_11_22_33": {"r²SCAN+rVV10": [17.0, 19.9, 20.3], "r²SCAN": [17.3, 20.4, 20.7], "PBEsol": [18.0, 21.5, 21.1], "LDA": [17.3, 20.8, 20.1]}, "mean_optical_permittivity": {"r²SCAN+rVV10": 4.76, "r²SCAN": 4.74, "PBEsol": 5.17, "LDA": 5.19}, "e33_C_per_m2": {"r²SCAN+rVV10": -0.51, "r²SCAN": -0.32, "PBEsol": -0.43, "LDA": -0.62}, "e31_C_per_m2": {"r²SCAN+rVV10": -0.71, "r²SCAN": -0.78, "PBEsol": -0.69, "LDA": -0.6}, "e32_C_per_m2": {"r²SCAN+rVV10": -1.61, "r²SCAN": -1.55, "PBEsol": -1.54, "LDA": -1.54}, "e15_C_per_m2": {"r²SCAN+rVV10": 0.02, "r²SCAN": 0.0, "PBEsol": 0.04, "LDA": 0.07}, "e24_C_per_m2": {"r²SCAN+rVV10": 0.84, "r²SCAN": 0.84, "PBEsol": 0.89, "LDA": 0.91}, "d33f_pm_per_V": {"r²SCAN+rVV10": -1.11, "r²SCAN": -0.7, "PBEsol": -0.98, "LDA": -1.35}, "C11_C22_C33_GPa": {"r²SCAN+rVV10": [515, 429, 457], "r²SCAN": [504, 430, 458], "PBEsol": [491, 408, 438], "LDA": [521, 426, 459]}, "C23_C13_C12_GPa": {"r²SCAN+rVV10": [170, 160, 234], "r²SCAN": [169, 155, 226], "PBEsol": [165, 157, 225], "LDA": [175, 173, 244]}, "C44_C55_C66_GPa": {"r²SCAN+rVV10": [105, 118, 171], "r²SCAN": [104, 114, 167], "PBEsol": [96, 110, 161], "LDA": [101, 118, 170]}, "gap_eV": {"r²SCAN+rVV10": 4.89, "r²SCAN": 4.9, "PBEsol": 4.28, "LDA": 4.24, "HSE06": 6.06}, "lattice_constants_A": {"r²SCAN+rVV10": [5.074, 4.868, 5.147], "r²SCAN": [5.089, 4.879, 5.161], "PBEsol": [5.071, 4.867, 5.149], "LDA": [5.027, 4.828, 5.109]}, "what_explains_them_in_r²SCAN+rVV10": {"volume_per_cation_site_A3": 31.78, "density_g_per_cm3": 10.997, "by_element": {"Hf": {"coordination": 6.8, "bond_A": 2.107, "bader_charge_e": 2.72, "mean_born_charge_e": 5.21, "shift_against_O_pm_per_MV_per_cm": 0.61, "shift_against_O_pm_per_percent_of_strain": -0.61}, "O": {"coordination": 3.4, "bond_A": 2.104, "bader_charge_e": -1.36, "mean_born_charge_e": -2.61}}, "mean_stress_in_the_plane_GPa": -16.5, "anions'_mean_polar_shift_A": 0.307, "effective_polar_frequency_per_cm": 339, "ions'_part_of_the_permittivity_33": {"linear": 15.6, "between fields of ±1 MV/cm": 15.6}, "with_the_ions_clamped": {"e33_C_per_m2": 0.69, "C33_GPa": 480}, "ions'_part_of_e33_C_per_m2": {"linear": -1.2, "between strains of ±0.5%": -1.19}}}, "tetragonal (P4₂/nmc)": {"orientation": "It has its fourfold axis along the film's normal.", "mean_static_permittivity": {"r²SCAN+rVV10": 52.1, "r²SCAN": 65.7, "PBEsol": 55.1, "LDA": 42.2}, "static_permittivity_normal_to_the_film": {"r²SCAN+rVV10": 16.3, "r²SCAN": 16.2, "PBEsol": 17.5, "LDA": 17.6}, "static_permittivity's_principal_values": {"r²SCAN+rVV10": [16.3, 60.0, 79.9], "r²SCAN": [16.2, 75.4, 105.4], "PBEsol": [17.5, 62.3, 85.7], "LDA": [17.6, 47.5, 61.5]}, "mean_optical_permittivity": {"r²SCAN+rVV10": 4.77, "r²SCAN": 4.74, "PBEsol": 5.18, "LDA": 5.23}, "gap_eV": {"r²SCAN+rVV10": 5.06, "r²SCAN": 5.11, "PBEsol": 4.42, "LDA": 4.34, "HSE06": 6.23}, "lattice_constants_A": {"r²SCAN+rVV10": [5.074, 4.868, 5.224], "r²SCAN": [5.089, 4.879, 5.248], "PBEsol": [5.071, 4.867, 5.215], "LDA": [5.027, 4.828, 5.149]}, "share_of_Hf_and_Zr_with_eight_bonds_of_those_that_vacancies_allow": {"r²SCAN+rVV10": 1.0, "r²SCAN": 1.0, "PBEsol": 1.0, "LDA": 1.0}, "what_explains_them_in_r²SCAN+rVV10": {"volume_per_cation_site_A3": 32.26, "density_g_per_cm3": 10.834, "by_element": {"Hf": {"coordination": 6.5, "bond_A": 2.121, "bader_charge_e": 2.73, "mean_born_charge_e": 5.28, "shift_against_O_pm_per_MV_per_cm": 0.43}, "O": {"coordination": 3.3, "bond_A": 2.121, "bader_charge_e": -1.37, "mean_born_charge_e": -2.64}}, "mean_stress_in_the_plane_GPa": -9.7, "anions'_mean_tetragonal_shift_along_a_b_c_A": [0.0, 0.0, 0.27], "effective_polar_frequency_per_cm": 186, "ions'_part_of_the_permittivity_33": {"linear": 11.8, "between fields of ±1 MV/cm": 11.8}}}, "monoclinic (P2₁/c)": {"orientation": "It has its long axis (when stress-free) along the film's normal and its twofold axis in the film's plane.", "mean_static_permittivity": {"r²SCAN+rVV10": 16.3, "r²SCAN": 16.6, "PBEsol": 17.1, "LDA": 16.5}, "static_permittivity_normal_to_the_film": {"r²SCAN+rVV10": 14.2, "r²SCAN": 14.5, "PBEsol": 14.8, "LDA": 14.2}, "static_permittivity's_principal_values": {"r²SCAN+rVV10": [13.8, 17.0, 18.1], "r²SCAN": [14.0, 17.4, 18.4], "PBEsol": [14.4, 17.9, 19.1], "LDA": [13.9, 17.2, 18.4]}, "mean_optical_permittivity": {"r²SCAN+rVV10": 4.63, "r²SCAN": 4.59, "PBEsol": 5.01, "LDA": 5.04}, "gap_eV": {"r²SCAN+rVV10": 4.61, "r²SCAN": 4.58, "PBEsol": 3.93, "LDA": 3.89, "HSE06": 5.73}, "lattice_constants_A": {"r²SCAN+rVV10": [5.074, 4.868, 5.377], "r²SCAN": [5.089, 4.879, 5.412], "PBEsol": [5.071, 4.867, 5.392], "LDA": [5.027, 4.828, 5.338]}, "what_explains_them_in_r²SCAN+rVV10": {"angles_deg": [97.7, 90.0, 90.0], "volume_per_cation_site_A3": 32.9, "density_g_per_cm3": 10.624, "by_element": {"Hf": {"coordination": 6.6, "bond_A": 2.099, "bader_charge_e": 2.71, "mean_born_charge_e": 5.16, "shift_against_O_pm_per_MV_per_cm": 0.38}, "O": {"coordination": 3.4, "bond_A": 2.098, "bader_charge_e": -1.36, "mean_born_charge_e": -2.58}}, "mean_stress_in_the_plane_GPa": -15.1, "effective_polar_frequency_per_cm": 371, "ions'_part_of_the_permittivity_33": {"linear": 9.8, "between fields of ±1 MV/cm": 9.8}}}}, "changes": {"from": "HfO2, as a (001) film at 0% biaxial strain", "the polar phase's static permittivity normal to the film": {"r²SCAN+rVV10": -1.0, "r²SCAN": -1.3, "PBEsol": -1.1, "LDA": -0.8, "methods_agree_on_the_sign": "yes"}, "the polar phase's e33, in C/m²": {"r²SCAN+rVV10": 0.89, "r²SCAN": 0.96, "PBEsol": 0.91, "LDA": 0.85, "methods_agree_on_the_sign": "yes"}, "the polar phase's d33 with its plane clamped, in pm/V": {"r²SCAN+rVV10": 2.31, "r²SCAN": 2.41, "PBEsol": 2.44, "LDA": 2.29, "methods_agree_on_the_sign": "yes"}, "the monoclinic phase's static permittivity normal to the film, with its long axis (when stress-free) along the film's normal and its twofold axis in the film's plane": {"r²SCAN+rVV10": -0.3, "r²SCAN": -0.4, "PBEsol": -0.4, "LDA": -0.3, "methods_agree_on_the_sign": "yes"}}, "r²SCAN+rVV10_structure_of_the_polar_phase": {"cell_A": [[10.148, 0.0, 0.0], [0.0, 9.736, 0.0], [0.0, -0.002, 10.294]], "fractional_positions": {"Hf": "0.9830 0.9898 0.9999; 0.9830 0.9898 0.4999; 0.0169 0.7602 0.7499; 0.0169 0.7602 0.2499; 0.9830 0.4898 0.9999; 0.9830 0.4898 0.4999; 0.0169 0.2602 0.7499; 0.0169 0.2602 0.2499; 0.7670 0.9898 0.7499; 0.7670 0.9898 0.2499; 0.7330 0.7602 0.9999; 0.7330 0.7602 0.4999; 0.7670 0.4898 0.7499; 0.7670 0.4898 0.2499; 0.7330 0.2602 0.9999; 0.7330 0.2602 0.4999; 0.4830 0.9898 0.9999; 0.4830 0.9898 0.4999; 0.5169 0.7602 0.7499; 0.5169 0.7602 0.2499; 0.4830 0.4898 0.9999; 0.4830 0.4898 0.4999; 0.5169 0.2602 0.7499; 0.5169 0.2602 0.2499; 0.2670 0.9898 0.7499; 0.2670 0.9898 0.2499; 0.2330 0.7602 0.9999; 0.2330 0.7602 0.4999; 0.2670 0.4898 0.7499; 0.2670 0.4898 0.2499; 0.2330 0.2602 0.9999; 0.2330 0.2602 0.4999", "O": "0.8708 0.8509 0.8751; 0.8792 0.8509 0.6251; 0.8708 0.8509 0.3751; 0.8792 0.8509 0.1251; 0.9372 0.5855 0.8152; 0.8129 0.5856 0.5651; 0.9372 0.5855 0.3152; 0.8129 0.5856 0.0651; 0.8708 0.3509 0.8751; 0.8792 0.3509 0.6251; 0.8708 0.3509 0.3751; 0.8792 0.3509 0.1251; 0.9372 0.0855 0.8152; 0.8129 0.0856 0.5651; 0.9372 0.0855 0.3152; 0.8129 0.0856 0.0651; 0.6209 0.8991 0.8751; 0.6292 0.8991 0.6251; 0.6209 0.8991 0.3751; 0.6292 0.8991 0.1251; 0.6871 0.6645 0.8150; 0.5629 0.6645 0.5651; 0.6871 0.6645 0.3150; 0.5629 0.6645 0.0651; 0.6209 0.3991 0.8751; 0.6292 0.3991 0.6251; 0.6209 0.3991 0.3751; 0.6292 0.3991 0.1251; 0.6871 0.1645 0.8150; 0.5629 0.1645 0.5651; 0.6871 0.1645 0.3150; 0.5629 0.1645 0.0651; 0.3708 0.8509 0.8751; 0.3792 0.8509 0.6251; 0.3708 0.8509 0.3751; 0.3792 0.8509 0.1251; 0.4372 0.5855 0.8152; 0.3129 0.5856 0.5651; 0.4372 0.5855 0.3152; 0.3129 0.5856 0.0651; 0.3708 0.3509 0.8751; 0.3792 0.3509 0.6251; 0.3708 0.3509 0.3751; 0.3792 0.3509 0.1251; 0.4372 0.0855 0.8152; 0.3129 0.0856 0.5651; 0.4372 0.0855 0.3152; 0.3129 0.0856 0.0651; 0.1209 0.8991 0.8751; 0.1292 0.8991 0.6251; 0.1209 0.8991 0.3751; 0.1292 0.8991 0.1251; 0.1871 0.6645 0.8150; 0.0629 0.6645 0.5651; 0.1871 0.6645 0.3150; 0.0629 0.6645 0.0651; 0.1209 0.3991 0.8751; 0.1292 0.3991 0.6251; 0.1209 0.3991 0.3751; 0.1292 0.3991 0.1251; 0.1871 0.1645 0.8150; 0.0629 0.1645 0.5651; 0.1871 0.1645 0.3150; 0.0629 0.1645 0.0651"}}, "run_times": ["one phase's search with PET-MAD, and its r²SCAN+rVV10 relaxations in our DFT code, 3 runs (96 atoms): 83 to 106 s each on 4 vCPUs (AMD EPYC).", "one phase's r²SCAN+rVV10 relaxations in our DFT code as a clamped film, with starts and steps from PET-MAD, 3 runs (96 atoms): 90 to 366 s each on 4 vCPUs (AMD EPYC).", "r²SCAN+rVV10 relaxations and responses to fields and strains, for 3 phases, in our DFT code (96 atoms): 6,667 s on 8 vCPUs (AMD EPYC).", "the phases relaxed again in r²SCAN, in our DFT code, with steps from PET-MAD (96 atoms): 268 s on 4 vCPUs (AMD EPYC).", "r²SCAN relaxations and responses to fields and strains, for 3 phases, in our DFT code (96 atoms): 4,150 s on 8 vCPUs (AMD EPYC).", "the phases relaxed again in PBEsol, in our DFT code, with steps from PET-MAD (96 atoms): 254 s on 4 vCPUs (AMD EPYC).", "PBEsol relaxations and responses to fields and strains, for 3 phases, in our DFT code (96 atoms): 3,184 s on 8 vCPUs (AMD EPYC).", "the phases relaxed again in LDA, in our DFT code, with steps from PET-MAD (96 atoms): 239 s on 4 vCPUs (AMD EPYC).", "LDA relaxations and responses to fields and strains, for 3 phases, in our DFT code (96 atoms): 2,867 s on 8 vCPUs (AMD EPYC).", "HSE06 single points in our DFT code, with a search for lower electronic states (96 atoms): 38 s on one H200."]}